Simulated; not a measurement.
{"formula": "Rh2PdCu9", "space_group": "P4/mmm", "property": "electric field gradients and quadrupole couplings", "method": {"name": "r²SCAN", "program": "our DFT code", "known_error": "In our tests on 74 crystals, 83 quadrupole couplings of various elements lay typically 10% from the measured ones, and within 25% four times in five, though small ones can be far off."}, "notes": ["The gradients are for atoms at rest. Vzz is the tensor's principal value of largest size. A coupling is the size of eQVzz/h, for the isotope's tabulated quadrupole moment Q (Stone, IAEA, INDC(NDS)-0833, 2021). A site's number counts its element's sites in the structure's order.", "The gradient at Pd is what is left of large parts that cancel. In our repeats of gradients over 0.3 × 10²¹ V/m² that passed our other checks, our DFT code's and VASP's sizes differed by over a quarter at 3 of 36 sites of Pd and 12 of 55 of Pt."], "caution": "Some of these results are doubtful; see the notes after them.", "structure": {"cell": {"a": 3.653, "c": 10.988}, "sites": [["Rh", "2g", 0, 0, 0.3347], ["Pd", "1a", 0, 0, 0], ["Cu", "1c", 0.5, 0.5, 0], ["Cu", "2e", 0, 0.5, 0.5], ["Cu", "2h", 0.5, 0.5, 0.3334], ["Cu", "4i", 0, 0.5, 0.1684]], "relaxed_in": "r²SCAN", "starting_structure": "a calculated one from the Alexandria database"}, "values": {"sites": {"Rh": {"Vzz_1e21_V_per_m2": -0.62, "asymmetry": 0.0}, "Pd": {"Vzz_1e21_V_per_m2": 0.67, "asymmetry": 0.0, "isotope": "105Pd", "quadrupole_coupling_size_MHz": 10.6, "highest_NQR_line_MHz": 3.19}, "Cu1": {"Vzz_1e21_V_per_m2": 2.62, "asymmetry": 0.0, "Vzz_axis": "along c", "isotope": "63Cu", "quadrupole_coupling_size_MHz": 14.0, "highest_NQR_line_MHz": 6.98}, "Cu2": {"Vzz_1e21_V_per_m2": 1.68, "asymmetry": 0.11, "Vzz_axis": "at right angles to c", "isotope": "63Cu", "quadrupole_coupling_size_MHz": 8.95, "highest_NQR_line_MHz": 4.48}, "Cu3": {"Vzz_1e21_V_per_m2": 1.6, "asymmetry": 0.0, "Vzz_axis": "along c", "isotope": "63Cu", "quadrupole_coupling_size_MHz": 8.54, "highest_NQR_line_MHz": 4.27}, "Cu4": {"Vzz_1e21_V_per_m2": 2.13, "asymmetry": 0.03, "Vzz_axis": "at right angles to c", "isotope": "63Cu", "quadrupole_coupling_size_MHz": 11.3, "highest_NQR_line_MHz": 5.66}}}, "ground_state": {"method": "r²SCAN", "program": "our DFT code", "energy_above_hull_meV_per_atom": 32, "magnetic_order": "none"}, "notes_on_the_results": {"notes": ["By Löwdin's projections, Cu1's d orbitals hold 9.79 electrons, and dxy + dx²−y² − (dxz + dyz)/2 − dz² is −0.01, with z along the axis of Vzz; Cu2's d orbitals hold 9.74 electrons, and dxy + dx²−y² − (dxz + dyz)/2 − dz² is −0.05, with z along the axis of Vzz; Cu4's d orbitals hold 9.77 electrons, and dxy + dx²−y² − (dxz + dyz)/2 − dz² is −0.02, with z along the axis of Vzz. These counts move charge from anions to cations, so they compare only between sites with like neighbours, and to about 0.03 electron. A positive imbalance makes Vzz more positive, but uneven p orbitals, which aren't counted, often outweigh it.", "At Rh and Pd, a coarser mesh of k-points may change the gradient by up to a quarter, or by 0.04 × 10²¹ V/m² where it is small."]}, "run_times": {"this_property": ["Our DFT code, r²SCAN single point with electric field gradients (12 atoms, 1,296 k-points): 55 s on 16 vCPUs (Intel Xeon).", "Our DFT code, r²SCAN single point with electric field gradients (12 atoms, 588 k-points): 75 s on 4 vCPUs (Intel Xeon).", "Our DFT code, r²SCAN single point (12 atoms, 588 k-points): 94 s on 4 vCPUs (Intel Xeon).", "Together these used 26 vCPU-minutes."]}}